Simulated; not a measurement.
{"formula": "NaCdInBr6", "space_group": "P312", "property": "band gap", "method": {"name": "HSE06, without phonons or spin–orbit coupling, but for the values that name the coupling", "program": "dft", "known_error": "In our tests on 31 oxides and halides of Zn, Cd, Ga, In, Ge, Sn or Sb, HSE06's gap was nearly always narrower than the measured one, by 0.55 eV on average."}, "notes": ["HSE06's band edges were sought on its k-mesh, at points where the ground state's bands lie at or near their edges, and where its own levels pointed to a narrower gap. So a place that symmetry doesn't fix is usually taken from those bands, and is only rough.", "The change that spin–orbit coupling makes to the gap is from HSE06 made self-consistent with it.", "Coordinates of k are in the reciprocal axes of the conventional cell."], "values": {"band_gap_eV": 3.55, "gap_type": "indirect", "valence_top_at": "near k = (0.13, 0.13, 0.29)", "conduction_bottom_at": "Γ", "least_direct_gap_eV": 3.59, "least_direct_gap_at": "Γ", "band_gap_with_spin_orbit_eV": 3.41, "valence_top_with_spin_orbit_at": "near k = (0, 0, 0.38)", "least_direct_gap_with_spin_orbit_eV": 3.47}, "structure": {"cell": {"a": 6.912, "c": 6.44}, "sites": [["Na", "1a", 0, 0, 0], ["Cd", "1d", "1/3", "2/3", 0.5], ["In", "1f", "2/3", "1/3", 0.5], ["Br", "6l", 0.3576, 0.0083, 0.7419]], "relaxed_in": "r²SCAN+rVV10", "starting_structure": "a calculated one from the Alexandria database"}, "ground_state": {"method": "r²SCAN+rVV10", "program": "dft", "energy_above_hull_meV_per_atom": 15, "band_gap_eV": 2.9, "magnetic_order": "none"}, "run_times": {"this_property": ["HSE06 single point with band energies, 2 runs (9 atoms): 15 s (36 k-points, bands at 5 k-points) and 57 s (4×4×4 k-mesh, bands at 3 k-points) on 16 vCPUs.", "r²SCAN+SOC single point with band energies (9 atoms, 3×3×3 k-mesh, with a search for the band edges over many further k-points): 6 s on 16 vCPUs (AMD EPYC).", "HSE06+SOC single point with band energies (9 atoms, 36 k-points, bands at 2 k-points): 5.5 min on 16 vCPUs (Intel Xeon).", "r²SCAN single point, 2 runs (9 atoms): 8 s (150 k-points) and 13 s (4×4×4 k-mesh) on 4 vCPUs.", "r²SCAN single point with band energies, 3 runs (9 atoms, 4×4×4 k-mesh): from 5 s (bands at 12 k-points) to 16 s (bands at 28 k-points) on 4 vCPUs, summing to 31 s.", "Together these used 1.9 vCPU-hours."]}}